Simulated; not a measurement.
{"formula": "CaAgBi", "space_group": "P6_3mc", "property": "point defect", "of": {"defect": "La on Ca's site"}, "method": {"name": "HSE06 supercell at one k-point, with the atoms held where r²SCAN+rVV10 left them after a search in PBEsol, and corrected for its size", "program": "VASP 6.6.1, with our DFT code for the band gap and the permittivities, and pydefect 0.10.1 for the correction", "known_error": "Twenty donors' levels were 0.13 eV from measured ones on average, but the eight deeper than 0.1 eV were 0.3 off and the worst 1.2; those tests had no host whose gap r²SCAN closes."}, "notes": ["Where La has a partly filled d or f shell, its levels are less sure, since its structures and spins come from semilocal functionals, and a hybrid too can misplace such a shell.", "A shallow level's depth isn't the hybrid's own, since the model takes its mass and permittivity from the study in r²SCAN."], "caution": "Some of these results are doubtful; see the notes after them.", "values": {"host_band_gap_eV": 0.13, "stable_charges": [1, 0], "transition_levels": [{"charges": "+1/0", "above_valence_band_eV": 0.13, "below_conduction_band_eV": 0.0, "kind": "shallow donor"}]}, "structure": {"cell": {"a": 4.826, "c": 7.761}, "sites": [["Ca", "2a", 0, 0, 0], ["Ag", "2b", "1/3", "2/3", 0.1828], ["Bi", "2b", "1/3", "2/3", 0.7842]], "relaxed_in": "r²SCAN+rVV10", "starting_structure": "a calculated one from the Materials Project"}, "ground_state": {"method": "r²SCAN+rVV10", "program": "our DFT code", "energy_above_hull_meV_per_atom": 0, "magnetic_order": "none"}, "notes_on_the_results": {"notes": ["Charges from +1 to −3 were calculated, in a supercell of 48 atoms whose images lie 9.7 Å apart. There, at one mean-value k-point, away from Γ, VASP relaxed 18 defect structures with PBEsol, and then, with r²SCAN+rVV10, the best at each charge that the defect held. A relaxation stops, often at its first step in the second functional, once it is predicted to gain under 4 meV more in the first or 8 meV in the second, and that gain is counted. One that runs out of steps may have up to 50 meV left. The size correction (after Kumagai and Oba) uses a static permittivity of 27 to 34 by axis, from our DFT code's perturbation theory with r²SCAN. That functional gives this crystal a direct gap of only 0.12 eV, so the permittivity is a rough one, from a coarse k-mesh that avoids the points of high symmetry.", "VASP then ran HSE06 on two of the defect's structures and on the perfect cell, with the atoms held. Those are the states that were stable in r²SCAN or might become so, with any other spin that lay lowest in PBEsol but that neither of the two could hold, and the hybrid hasn't tested any other charge. The valence-band top is the perfect cell's highest level, moved by r²SCAN's step from its k-point to the true top, and the gap of 0.1 eV is HSE06's by our DFT code. Spin–orbit coupling is left out, and may narrow that gap by up to about 1 eV.", "As the Fermi level rises through the gap, the defect's charge goes from +1 to 0. (+1/0) is shallow: no deeper state of its electron was found, and a hydrogen-like model with a calculated band mass of 0.13 free-electron masses binds it by under 0.01 eV. No negative state was found to be stable in the gap.", "Counting from the valence-band top, the study from r²SCAN+rVV10's energies, in the same gap, has (+1/0) shallow, under 0.01 eV from the conduction-band bottom by a hydrogen-like model.", "At a charge of +1, it has 6 Ag at 3.18 to 3.72 Å, 6 Bi at 3.23 to 3.56 Å and 2 Ca at 3.91 to 3.97 Å, where Ca had 6 Ag at 3.13 to 3.72 Å, 6 Bi at 3.25 to 3.55 Å and 2 Ca at 3.88 Å.", "With so narrow a gap in r²SCAN the bands are far from parabolic, so the band mass is rough, and so is a shallow level's depth. Only the nearest neighbours are listed, so longer bonds may be left out.", "The remaining notes are on the crystal's structure and ground state.", "In r²SCAN+rVV10, a gap as narrow as this crystal's is often half the real one, or less.", "Spin–orbit coupling takes the ground state's density of states at the Fermi level from 0.00 to 0.04 per eV per atom."]}, "run_times": {"this_property": ["Our DFT code, r²SCAN single point, 2 runs (6 atoms): 6 s (75 k-points) and 9 s (320 k-points) on 4 vCPUs (AMD EPYC).", "Our DFT code, r²SCAN single point with band energies, 6 runs (6 atoms): from 9 s (196 k-points, bands at 3 k-points) to 20 s (196 k-points, bands at 88 k-points) on 4 vCPUs (AMD EPYC), summing to 73 s.", "Our DFT code, HSE06 single point with band energies, 4 runs (6 atoms, 144 k-points): from 43 s (bands at 2 k-points) to 2.6 min (bands at 13 k-points) on 16 vCPUs (AMD EPYC), summing to 8.4 min.", "Our DFT code, r²SCAN DFPT permittivity and Born charges with their ground state (6 atoms, 75 k-points): 3.6 min on 4 vCPUs (AMD EPYC).", "Our DFT code, r²SCAN DFPT Γ-point phonons with their ground state (6 atoms, 75 k-points): 12 min on 4 vCPUs (AMD EPYC).", "pydefect, finite-size charge corrections, 22 runs: 2 to 4 s each on 4 vCPUs, summing to 61 s.", "Its runs, timed or not, include those on the perfect crystal, and the semilocal search for the defect's structures."]}}